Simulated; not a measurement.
{"material": "amorphous Si₆₁La₃₉ oxynitride with 17% N", "nominal_atomic_percent": {"La": 14.64, "N": 10.62, "O": 51.84, "Si": 22.9}, "how_its_cells_were_made": "The learned potential PET-MAD-S 1.6 cooled 6 melts of about 100 atoms (starting temperature 3400 to 4200 K) at 75 to 92 K/ps, with its pressure corrected to DFT's, to 45% of their starting temperature, and then to 300 K in a few ps. VASP, in r²SCAN+rVV10 without spin, then relaxed each glass's atoms and volume at 0 K. Springs kept the hot anions from pairing. So fast a quench leaves more disorder than a real glass has, and the composition may really crystallise or unmix.", "cell": "Number 2 of 6. One cell's values scatter about the glass's.", "atoms_in_the_cell": {"La": 14, "N": 10, "O": 52, "Si": 23}, "structure": {"method": "A learned potential's quench, last relaxed in r²SCAN+rVV10 by our DFT code.", "cubic_cell_side_angstrom": 11.19, "positions_angstrom": {"La": [[0.07, 8.62, 1.52], [9.45, 2.37, 1.95], [1.1, 2.06, 9.75], [1.2, 6.66, 6.63], [6.45, 4.28, 0.32], [5.65, 8.94, 11.04], [2.03, 10.23, 7.75], [6.59, 10.04, 3.83], [4.2, 5.78, 8.26], [9.37, 6.88, 4.84], [4.56, 6.42, 3.55], [2.23, 1.09, 3.84], [4.68, 1.32, 9.37], [10.28, 3.09, 5.77]], "N": [[2.6, 0.37, 9.91], [7.81, 8.22, 9.58], [8.72, 0.9, 0.16], [7.09, 2.49, 9.64], [0.63, 10.25, 3.7], [9.08, 9.95, 4.59], [3.57, 9.78, 0.7], [0.39, 7.46, 3.77], [7.24, 7.12, 0.8], [5.72, 0.84, 5.47]], "O": [[3.38, 8.11, 7.59], [2.67, 2.52, 2.07], [6.91, 5.3, 2.81], [9.67, 10.94, 2.22], [8.05, 4.01, 7.36], [2.47, 5.78, 4.13], [1.88, 8.71, 5.7], [3.99, 7.16, 10.26], [7.17, 2.78, 2.27], [1.86, 8.94, 10.03], [5.06, 8.53, 2.44], [10.42, 1.34, 4.0], [4.95, 9.43, 5.65], [2.56, 4.73, 6.9], [5.7, 2.95, 7.29], [1.33, 2.58, 5.71], [4.42, 4.69, 1.84], [10.41, 8.37, 6.47], [11.17, 5.05, 4.63], [4.06, 10.84, 3.22], [9.03, 5.18, 9.39], [6.43, 11.12, 10.14], [9.17, 9.2, 0.44], [4.77, 6.75, 5.9], [3.83, 2.83, 5.54], [9.87, 6.87, 11.08], [2.6, 8.59, 3.06], [2.44, 4.24, 0.12], [6.15, 3.55, 4.7], [0.1, 0.02, 9.03], [4.45, 10.8, 7.77], [6.13, 4.82, 9.07], [5.88, 8.07, 7.82], [10.15, 11.05, 6.74], [9.27, 6.77, 2.56], [10.25, 5.36, 6.99], [10.48, 2.2, 8.03], [7.13, 10.26, 1.6], [2.99, 0.11, 5.82], [8.73, 3.81, 4.06], [8.04, 6.66, 7.31], [1.83, 6.46, 8.96], [1.63, 6.82, 0.35], [7.16, 7.61, 3.74], [8.57, 0.41, 8.69], [0.94, 10.56, 0.74], [2.71, 2.42, 8.04], [0.77, 5.16, 2.1], [8.01, 9.25, 6.93], [0.07, 4.67, 10.81], [4.56, 2.83, 0.08], [8.9, 4.35, 0.66]], "Si": [[4.56, 11.02, 6.16], [6.83, 3.51, 8.36], [0.95, 5.84, 3.61], [9.73, 5.26, 10.83], [7.23, 3.82, 3.51], [9.45, 9.66, 6.21], [1.27, 5.24, 0.57], [10.08, 0.63, 8.18], [2.58, 3.14, 6.57], [7.51, 8.1, 7.99], [7.71, 0.94, 9.98], [3.55, 3.49, 1.17], [10.27, 10.88, 3.79], [8.58, 10.65, 1.02], [1.37, 8.81, 4.19], [8.88, 5.36, 7.81], [8.47, 7.8, 11.0], [2.26, 10.35, 11.02], [7.67, 6.8, 2.4], [2.39, 7.4, 10.14], [5.42, 2.46, 5.7], [4.71, 8.18, 6.67], [3.77, 9.53, 2.34]]}}, "density": {"method": "The volume that VASP's r²SCAN+rVV10 gave after the learned potential's quench.", "known_error": "It was 4% from the measured density (root mean square) in 45 oxide glasses and dense films.", "g_per_cm3": 4.22}, "thermal_conductivity": {"method": "Calculated by the harmonic theory of Allen and Feldman, in r²SCAN+rVV10 without spin, by our plane-wave PAW DFT code. That relaxed the cell's atoms again at its volume, to 0.003 eV/Å, and found its force constants by perturbation theory, at 500 eV and Γ. They were interpolated to 4×4×4 wavevectors, with the long-ranged forces of the Born charges. A mode's diffusivity sums its couplings to the others by the heat flux, and we gave that sum's delta function a Gaussian's standard deviation of 1.3 meV, which is four spacings of the lower half of the modes. The modes have Bose–Einstein statistics, and the structure is frozen at every temperature. Anharmonicity, the long free paths of sound waves, any electrons' heat and a film's interfaces are left out.", "known_error": "It usually reads low, and it failed its check on films. For about 55 bulk oxide glasses at room temperature, it gave a median 0.8 of the measured value, and 0.65 to 1.1 for eight in ten. About a quarter of those were measured as diffusivities, which we multiplied by our own heat capacities. For 19 oxide and nitride films the median was 0.8 too, but that range was 0.5 to 1.6, and it predicted the changes between one laboratory's films no better than assuming none. In–Zn and In–Ga–Zn oxides read 0.45 to 0.75, and no oxide of Hf or Zr could be checked. Other temperatures are nearly unchecked, and the cold values can be much lower still, as Si₃N₄'s was at 100 K.", "at_300_k_w_per_m_k": 0.695, "along_x_y_and_z_at_300_k_w_per_m_k": [0.649, 0.67, 0.765], "by_temperature_w_per_m_k": {"100 K": 0.37, "150 K": 0.496, "200 K": 0.584, "250 K": 0.647, "300 K": 0.695, "400 K": 0.759, "500 K": 0.798, "600 K": 0.823}}, "dielectric_response": {"method": "Perturbation theory in r²SCAN+rVV10 by our DFT code, on a shifted 2×2×2 mesh, with the ions' part from the harmonic modes at Γ. One soft mode can dominate that part in a cell.", "known_error": "These weren't themselves checked against measurements. In 356 oxide cells both constants were a median 2% above those of a method in VASP, whose static constant erred by about 25% against measured oxides. That one was 1.6 to 1.8 times too high for five of nine films with much La or Zr, and only 0.4 to 0.6 of the four highest measured constants, those of Nb₂O₅, SrTa₂O₆, LaLuO₃ and a bismuth borate.", "electronic_dielectric_constant": 3.3, "static_dielectric_constant": 11.6, "mean_born_charges_e": {"La": 3.96, "N": -2.41, "O": -2.03, "Si": 3.23}}, "run_times": ["r²SCAN+rVV10 relaxation, perturbation theory with a field and Allen–Feldman sums in our DFT code (99 atoms): 501 s on 16 vCPUs (AMD EPYC)."]}